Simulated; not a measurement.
{"formula": "Ac2CdN2Br2", "space_group": "C2/m", "property": "refractive index and optical absorption", "method": {"name": "r²SCAN+rVV10 by independent particles, moved to HSE06's gap, without excitons, local fields, phonons or spin–orbit coupling", "program": "dft", "known_error": "In our tests on 54 crystals with direct gaps over 1.2 eV, it missed the refractive index measured below the gap by 3% on average, while Abbe numbers were about a quarter too high, and absorption near the edge was often only half the measured."}, "notes": ["The onsets share the error of HSE06's gap. In our tests on 150 semiconductors to which it gave 1 to 4 eV, HSE06 missed the measured gap by 0.3 eV on average, and was up to about 1 eV too narrow in ionic ones.", "Coordinates of k are in the reciprocal axes of the conventional cell.", "The remaining notes are on the crystal's structure and ground state.", "The gap in r²SCAN+rVV10 is typically 20 to 30% too narrow, by our tests."], "values": {"refractive_index_at_long_wavelengths": 2.23, "electronic_permittivity": 4.98, "refractive_index_at_589_nm": 2.32, "refractive_index_at_589_nm_by_polarisation": {"at 53° from a": 2.29, "at 21° from c": 2.32, "along b": 2.36}, "birefringence_at_long_wavelengths": 0.051, "birefringence_at_589_nm": 0.063, "abbe_number": 18, "onset_of_direct_absorption_at_1_per_μm_eV": 3.77, "onset_above_band_gap_eV": 0.29, "onset_of_direct_absorption_at_10_per_μm_eV": 3.99, "direct_absorption_at_589_nm_per_μm": 0, "efficiency_of_an_ideal_solar_cell_0.5_μm_thick_by_direct_absorption_percent": 0.3}, "structure": {"cell": {"a": 12.157, "b": 4.095, "c": 8.272, "beta": 121.5}, "sites": [["Cd", "2a", 0, 0, 0], ["Ac", "4i", 0.1954, 0, 0.7738], ["N", "4i", 0.1871, 0, 0.0665], ["Br", "4i", 0.4191, 0, 0.6276]], "relaxed_in": "r²SCAN+rVV10", "starting_structure": "a calculated one from the Alexandria database"}, "ground_state": {"method": "r²SCAN+rVV10", "program": "dft", "energy_above_hull_meV_per_atom": 12, "magnetic_order": "none"}, "notes_on_the_results": {"notes": ["Every transition is moved up by 0.61 eV, which makes the least direct gap 3.74 eV, as in HSE06. The band gap in HSE06 is 3.47 eV, and without phonons nothing is absorbed between the two.", "The transition across r²SCAN+rVV10's least direct gap, at a point near k = (1, 0.39, 0), is allowed: its Kane energy 2|p|²/m is 1.01 eV, as a mean over polarisations.", "Some polarisation reaches 1 per μm at 3.74 eV, and at 3.85 eV all of them do, a spread of 0.11 eV. The first polarisation lies at 9° from a and the last along b, 90° apart.", "Up to 11 eV, the mean ε₂, smoothed by 0.1 eV, has a peak of 7.3 at 6.4 eV."]}, "run_times": {"this_property": ["HSE06 single point with band energies (7 atoms, 72 k-points, bands at 9 k-points): 24 s on 16 vCPUs (Intel Xeon).", "r²SCAN+rVV10 single point with independent-particle optics, 2 runs (7 atoms, 108 k-points): 30 s (1 k-point for the optics, 39 empty bands) and 7.0 min (57 empty bands, k·p interpolation between the k-points) on 4 vCPUs (Intel Xeon).", "Together these used 36 vCPU-minutes."]}}